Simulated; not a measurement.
{"series": "The resistivity of Te in place of an atom in conductors for wiring", "what_changes": "the conductor, and the site in a compound", "about": "These values are gathered from the members' own records, and the series may have further members that aren't given here. A pair of members is compared in the methods that have both. The methods disagree on it if two put it in opposite orders, each by more than any stated margin, and it's otherwise too close to tell if one is within that margin. Signs are counted likewise. A percentage is null where the mean size is within the margin. Agreement between methods doesn't show that they're right.", "quantities": [{"quantity": "the added resistivity in the dilute limit, in µΩ·cm per at.%, as a mean over directions", "methods_and_checks": ["The cold residual resistivity of a lone relaxed defect, by plane-wave PAW DFT, with no spin–orbit coupling. This method passed its lab check on elemental metals. The main method differed from the measured residual resistivities of 67 solutes and vacancies, in 12 elemental metals, by 30% on average, where our limit for passing is 35%. The 6 vacancies were off by a factor of 1.6 on average (5 too high), and the 12 solutes in cobalt by a factor of 1.6 on average (11 too low). The worst was a magnetic solute, too low by a factor of 4.9 in r²SCAN, but within a quarter in three other functionals. The main method differed from 6 less certain values, among them Ru's only two, by a factor of 2.3 on average. We found no measurement for Rh, Ir or a compound."], "members": [{"member": "Cu: Te on the Cu site", "r²SCAN": 7.3, "PBEsol": 7.06, "RPBE": 7.47, "LAK": 7.7}, {"member": "Ir: Te on the Ir site", "note": "Spin–orbit coupling, which these values lack, raises the small cell's by 16%.", "r²SCAN": 4.76, "PBEsol": 4.8, "RPBE": 4.96, "LAK": 4.81}, {"member": "Mo: Te on the Mo site", "r²SCAN": 6.73, "PBEsol": 6.29, "RPBE": 6.66, "LAK": 7.47}, {"member": "Rh: Te on the Rh site", "r²SCAN": 3.8, "PBEsol": 3.88, "RPBE": 3.95, "LAK": 3.79}, {"member": "Ru: Te on the Ru site", "r²SCAN": 8.81, "PBEsol": 8.84, "RPBE": 8.94, "LAK": 8.98}, {"member": "Ta: Te on the Ta site", "r²SCAN": 6.72, "PBEsol": 6.3, "RPBE": 6.73, "LAK": 7.43}, {"member": "Al: Te on the Al site", "r²SCAN": 2.4, "PBEsol": 1.97, "RPBE": 1.98, "LAK": 2.38}, {"member": "Co: Te on the Co site"}, {"member": "Nb: Te on the Nb site", "r²SCAN": 5.84, "PBEsol": 5.59, "RPBE": 5.84, "LAK": 6.3}, {"member": "W: Te on the W site", "note": "Spin–orbit coupling, which these values lack, raises the small cell's by 46%.", "r²SCAN": 8.87, "PBEsol": 8.59, "RPBE": 9.6, "LAK": 9.58}]}]}